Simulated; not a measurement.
{"formula": "LaNi2Ga3", "space_group": "P6/mmm", "property": "plasma frequency and Fermi velocity", "method": {"name": "r²SCAN", "program": "The DFT code and BoltzTraP2 26.3.1", "known_error": "In our tests on 28 metals, its plasma frequencies missed the measured ones by 13% in the median and were mostly too high, most of all in the magnets Fe and FeSn, at 1.7 and 2.6 times the measured."}, "notes": ["BoltzTraP2 interpolated the bands from 396 irreducible k-points. The sums over the Fermi surface are at 300 K, without spin–orbit coupling. The plasma frequency is Drude's, unscreened. All electrons are taken to have one mean free path λ, which isn't calculated. Correlations that make electrons heavier are left out."], "structure": {"cell": {"a": 5.323, "c": 4.024}, "sites": [["La", "1a", 0, 0, 0], ["Ni", "2c", "1/3", "2/3", 0], ["Ga", "3g", 0.5, 0, 0.5]], "relaxed_in": "r²SCAN", "starting_structure": "a calculated one from the Alexandria database"}, "values": {"plasma_frequency_eV": 5.16, "rms_fermi_velocity_1e5_m_per_s": 5.54, "resistivity_times_mean_free_path_1e-16_ohm_m2": 11.0, "lowest_plasma_frequency_eV": 4.86, "highest_plasma_frequency_eV": 5.3, "resistivity_times_mean_free_path_along_best_axis_1e-16_ohm_m2": 10.3, "resistivity_times_mean_free_path_along_worst_axis_1e-16_ohm_m2": 12.6}, "ground_state": {"method": "r²SCAN", "program": "dft", "energy_above_hull_meV_per_atom": 44, "magnetic_order": "none"}, "notes_on_the_results": {"notes": ["The plasma frequency is 5.30 eV in the ab plane and 4.86 along c, with a root mean square of 5.16. On their own k-mesh, these sums have 0.55 states per eV and atom at the Fermi level.", "The resistivity times λ is 10.3 × 10⁻¹⁶ Ω m² in the ab plane and 12.6 along c, with a harmonic mean of 11.0.", "The remaining notes are on the crystal's structure and ground state.", "The crystal lies 44 meV per atom above another structure of this formula, one built by analogy with a form of LaNi₂Al₃, in space group Cmcm."]}, "run_times": {"this_property": ["r²SCAN single point with band energies, 4 runs (6 atoms, 640 k-points): from 12 s (bands at 84 k-points) to 37 s (bands at 320 k-points) on 4 vCPUs, summing to 1.8 min.", "r²SCAN single point with band energies (6 atoms, 640 k-points, bands at 396 k-points): 7 s on 16 vCPUs (AMD EPYC).", "BoltzTraP2, band interpolation and Boltzmann transport, 3 runs (6 atoms, 5 bands): from 10 s (396 irreducible k-points) to 12 s (180 irreducible k-points) on 4 vCPUs (Intel Xeon), summing to 33 s.", "Together these used 11 vCPU-minutes."]}}